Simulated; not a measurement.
{"formula": "NaYbS2", "space_group": "R-3m", "property": "relaxed structure and ground state", "method": {"name": "RPBE", "program": "dft", "in_general": "The crystal is relaxed with density functional theory in a plane-wave PAW code, using RPBE, a GGA functional, with spin. DFT starts from a learned potential's guess (PET-MAD or PET-OMat) where that lies near the starting structure, and from the starting structure too where the guess goes far. A few collinear magnetic orders are tried wherever a moment survives, and the relaxation keeps the starting symmetry unless such an order lowers it. All this is at 0 K, for perfectly ordered crystals, without zero-point energy, spin–orbit coupling, a Hubbard U or long-range dispersion forces.", "caveats": ["The ground state's runs didn't search the filling of the open d or f shell, so a state of lower energy, perhaps with a gap, may have been missed."]}, "notes": ["Yb's 4f electrons are in the valence. Functionals often place such levels poorly, and we haven't tested RPBE on them."], "caution": "Some of these results are doubtful; see the notes after them.", "structure": {"cell": {"a": 4.019, "c": 20.258}, "sites": [["Na", "3a", 0, 0, 0], ["Yb", "3b", 0, 0, 0.5], ["S", "6c", 0, 0, 0.2407]], "relaxed_in": "RPBE", "starting_structure": "a measured one from the Crystallography Open Database", "before_relaxation": {"space_group": "R-3m", "cell": {"a": 3.901, "c": 19.736}, "sites": [["Na", "3a", 0, 0, 0], ["Yb", "3b", 0, 0, 0.5], ["S", "6c", 0, 0, 0.2428]]}}, "values": {"volume_Å3_per_atom": 23.62, "density_g_per_cm3": 4.57, "formation_energy_eV_per_atom": -1.495, "band_gap_eV": 0.0, "magnetic_order": "antiferromagnetic", "net_spin_moment_μB_per_formula_unit": 0.0, "largest_atomic_spin_moment_μB": 0.53}, "measured": ["Measured at 293 K: a = 3.901 Å and c = 19.736 Å (Schleid and Lissner, European Journal of Solid State and Inorganic Chemistry 30, 829, 1993; COD 4030532). The relaxed volume is 8.9% larger. In the measured cell, the relaxed fractional coordinates put every atom within 0.05 Å of its measured place."], "notes_on_the_results": {"notes": ["Relaxed NaYbS₂: space group R-3m, 4 atoms in the primitive cell, 23.62 Å³ per atom, 4.57 g/cm³", "Neighbours: Na has 6 S at 2.98 Å [NaS₆ octahedron, angles 85 to 95°]. Yb has 6 S at 2.76 Å [YbS₆ octahedron, angles 87 to 93°]. S has 3 Yb at 2.76 Å and 3 Na at 2.98 Å.", "Formation energy: −1.495 eV per atom, from bcc Na (space group Im-3m), fcc Yb (space group Fm-3m) and orthorhombic S₈ (space group Fddd).", "Magnetism: undecided, since the lowest states are too close to rank with confidence. One has a net moment of 0.8 μB per formula unit, and the results here are for another, which is antiferromagnetic, with no net moment. Spins are parallel out to 6.96 Å, and opposed in all of the Yb–Yb pairs at 7.14 Å and in none at 8.04 Å. The spins form alternating (001) layers, 6.8 Å apart. The moments within atomic spheres, whose radii are about 0.4 of each atom's shortest bond and so grow with it, are Yb ±0.53, S ±0.09 μB.", "This is the lowest state found from 11 collinear starts. On the structure relaxed from parallel spins, rougher runs with fewer k-points give the states these energies in meV per Yb, by the share of Yb–Yb pairs that are opposed: this order (none at 4.02 Å, none at 6.96 Å and all at 7.14 Å), −1.9; parallel, 0; 2/3 at 4.02 Å, 1/3 at 6.96 Å and 1/3 at 7.14 Å, +2.7; 2/3 at 4.02 Å, 2/3 at 6.96 Å and 1/3 at 7.14 Å, +2.7. With the full k-points, and relaxed only where that promised a gain, this state lies 2.4 meV per Yb below parallel spins. Relaxing this order promised next to no gain, so its structure is the one to which the parallel start relaxed. The list leaves out further states, from +3.0 up.", "Band gap (RPBE): none, so it is a metal. The density of states at the Fermi level, averaged over about 0.1 eV, is 1.28 per eV per atom."]}, "run_times": {"this_calculation": ["RPBE single point, 16 runs: from 2 s (4 atoms, 392 k-points, light settings) to 46 s (8 atoms, 196 k-points, spin-polarised, light settings) on 4 vCPUs, summing to 4.5 min.", "RPBE single point, 3 runs (spin-polarised): from 8 s (16 atoms, 128 k-points, light settings) to 22 s (8 atoms, 1,352 k-points) on 16 vCPUs (AMD EPYC), summing to 39 s.", "RPBE relaxation (4 atoms, 500 k-points, spin-polarised, 6 steps): 1.7 min on 4 vCPUs (Intel Xeon).", "RPBE relaxation (4 atoms, 2,704 k-points, spin-polarised, 5 steps): 83 s on 16 vCPUs (Intel Xeon).", "RPBE single point with band energies (8 atoms, 1,352 k-points, bands at 111 k-points, spin-polarised): 19 s on 16 vCPUs (AMD EPYC).", "Together these used 62 vCPU-minutes."]}}